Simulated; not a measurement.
{"formula": "Ba3Rh3Sn", "space_group": "Cmcm", "property": "electric field gradients and quadrupole couplings", "method": {"name": "r²SCAN", "program": "dft", "known_error": "In our tests on 74 crystals, 83 quadrupole couplings of various elements lay typically 10% from the measured ones, and within 25% four times in five, though small ones can be far off."}, "notes": ["The gradients are for atoms at rest. Vzz is the tensor's principal value of largest size. A coupling is the size of eQVzz/h, for the isotope's tabulated quadrupole moment Q (Stone, IAEA, INDC(NDS)-0833, 2021). A site's number counts its element's sites in the structure's order.", "Spin–orbit coupling is left out, which can move the gradients at and beside Sn. In our tests it moved some heavy elements' by next to nothing, and Bi's in Bi₂Se₃ by over half."], "caution": "Some of these results are doubtful; see the notes after them.", "values": {"sites": {"Ba1": {"Vzz_1e21_V_per_m2": -8.51, "asymmetry": 0.7, "Vzz_axis": "along c", "isotope": "137Ba", "quadrupole_coupling_size_MHz": 48.6, "highest_NQR_line_MHz": 26.2}, "Ba2": {"Vzz_1e21_V_per_m2": -13.5, "asymmetry": 0.69, "Vzz_axis": "at 54° to its shortest bond (to Rh)", "isotope": "137Ba", "quadrupole_coupling_size_MHz": 77.1, "highest_NQR_line_MHz": 41.5}, "Rh1": {"Vzz_1e21_V_per_m2": -1.71, "asymmetry": 0.97}, "Rh2": {"Vzz_1e21_V_per_m2": 7.49, "asymmetry": 0.89}, "Sn": {"Vzz_1e21_V_per_m2": 14.3, "asymmetry": 0.33}}}, "structure": {"cell": {"a": 4.493, "b": 11.769, "c": 14.553}, "sites": [["Ba", "4c", 0, 0.0034, 0.25], ["Ba", "8f", 0, 0.278, 0.6098], ["Rh", "4c", 0, 0.3252, 0.25], ["Rh", "8f", 0, 0.4372, 0.0868], ["Sn", "4a", 0, 0, 0]], "relaxed_in": "r²SCAN", "starting_structure": "a calculated one from the Alexandria database"}, "ground_state": {"method": "r²SCAN", "program": "dft", "energy_above_hull_meV_per_atom": 15, "magnetic_order": "none"}, "notes_on_the_results": {"notes": ["At Rh1, Rh2 and Sn, a coarser mesh of k-points may change the gradient by up to a quarter, or by 0.04 × 10²¹ V/m² where it is small.", "Where the asymmetry is near 1, Vzz's sign and axis say little."]}, "run_times": {"this_property": ["r²SCAN single point with electric field gradients, 2 runs (14 atoms): 10 s (288 k-points) and 24 s (480 k-points) on 16 vCPUs (AMD EPYC)."]}}